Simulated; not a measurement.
{"formula": "W3Ru3Pt2", "space_group": "Pmmm", "property": "optical response and colour of a metal", "method": {"name": "r²SCAN", "program": "dft", "known_error": "In our tests on 21 metals, its reflectance near 633 nm missed the measured one by 4 percentage points in the median, but by 19 to 28 in copper, TiN and AuAl₂, and in an earlier test by 38 in VN."}, "notes": ["The spectrum is that of independent particles, without local fields or spin–orbit coupling. The free electrons' damping isn't calculated, but taken as 0.1 eV. The transitions between bands are smeared by 0.1 eV, and their lifetimes, which would smooth peaks and dips, are left out.", "A reflectance is a flat surface's at normal incidence, and the colour is that of its mirror reflection in daylight. They and ε are means over polarisations. The film is free-standing and has that mean ε, and the sunlight is AM1.5G. The sphere is far smaller than the wavelength, and a value for a range is a mean over photon energy.", "The lowest plasmon is taken as the first energy at which ε₁ rises through zero with an ε₂ under 2, or under 5 if that zero is sharp. The strongest peak of energy loss can lie far higher. Over 8 eV ε₁ often grazes zero, so the plasmon can be many eV wide, and another zero could have counted. Its energy hasn't been tested against measurement."], "structure": {"cell": {"a": 3.902, "b": 3.913, "c": 7.683}, "sites": [["W", "1a", 0, 0, 0], ["W", "2s", 0.5, 0, 0.2553], ["Ru", "1c", 0, 0, 0.5], ["Ru", "1f", 0.5, 0.5, 0], ["Ru", "1h", 0.5, 0.5, 0.5], ["Pt", "2r", 0, 0.5, 0.2526]], "relaxed_in": "r²SCAN", "starting_structure": "a calculated one from the Alexandria database"}, "values": {"unscreened_plasma_energy_of_free_electrons_eV": 4.93, "least_unscreened_plasma_energy_over_polarisations_eV": 4.39, "polarisation_of_plasmon_and_onset": "along a", "lowest_plasmon_eV": 13.77, "interband_onset_eV": null, "reflectance_percent": {"450 nm": 62, "550 nm": 64, "633 nm": 66, "650 nm": 66}, "permittivity_at_633_nm": {"ε1": -4.3, "ε2": 40}, "interband_ε2": {"0.5 eV": 91, "0.75 eV": 84, "1 eV": 67, "1.25 eV": 51, "1.5 eV": 45, "2 eV": 39, "3 eV": 26, "5 eV": 12}, "plasmonic_quality_−ε1/ε2_at_633_nm": 0.11, "colour_CIELAB": {"L*": 84, "a*": 1, "b*": 2, "C*": 2}, "sunlight_absorbed_by_an_opaque_piece_percent": 33, "daylight_through_a_10_nm_film_percent": 11, "width_of_hyperbolic_range_eV": 0.0, "absorption_of_a_small_sphere_in_water_um2_per_um3": {"400 to 700 nm": 8.3, "700 to 1350 nm": 2.8}, "mean_interband_ε2_from_800_to_2500_nm": 66}, "ground_state": {"method": "r²SCAN", "program": "dft", "energy_above_hull_meV_per_atom": 71, "magnetic_order": "none"}, "notes_on_the_results": {"notes": ["The free electrons' plasma energy is 4.93 eV (5.3 along a, 5.1 along b and 4.4 along c). The plasmon is given for light polarised along a, where the crystal conducts best. That polarisation's ε₁ first rises through zero at 1.39 eV, but with an ε₂ of 49 that is too damped to count as a plasmon. The lowest zero that is sharp, or has little loss, is the plasmon at 13.77 eV.", "For light polarised along a, the ε₂ of the transitions between bands is already over 1 at 0.3 eV, the lowest energy that is looked at, so no onset is given. A clear window, in which it stays under 1 just above the plasmon, is looked for only where the plasmon lies under 5 eV.", "At 633 nm, by axis, ε is −10 + 44i along a, 3.2 + 39i along b and −5.9 + 37i along c. Depending on the polarisation, it reflects 69% along a, 63% along b and 66% along c, a contrast of 7 points by the unrounded values.", "The absorption of a small sphere of it in water has no strong, clear peak between 0.5 and 5 eV, but rises to 38 μm² per μm³ by 5 eV. The sphere's plasmon needs ε₁ near −3.5 and a small ε₂.", "From 0.86 eV to 2.18 eV, ε₁ is negative for one polarisation and positive for another, and that is the widest of several such stretches. But to count as hyperbolic it has to be larger in size than ε₂ in both, and no such range is 0.05 eV wide. Within that stretch it comes nearest at 1.41 eV, where ε is 0.49 + 50i along a, 5.5 + 42i along b and −6.5 + 49i along c."]}, "run_times": {"this_property": ["r²SCAN single point with independent-particle optics (8 atoms, 486 k-points, 142 bands, k·p interpolation between the k-points): 2.8 min on 4 vCPUs (AMD EPYC)."]}}